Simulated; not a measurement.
{"formula": "InGaF6", "space_group": "R-3", "property": "relaxed structure and formation energy", "method": {"name": "r²SCAN", "program": "dft", "known_error": "On oxides and halides in our tests, it missed measured formation enthalpies by 0.07 eV per atom and volumes by 1% on average. Its competing phases and elements may have used any of our builds. Put on one zero, their energies agreed within 0.13 meV per atom in nine of ten, but about one magnetic run in fifty ended in another state."}, "notes": ["A learned potential took the relaxation's first steps, and DFT finished it. No distortion of lower symmetry was looked for, except any that an order of spins or orbitals brings, so the crystal may be unstable against one.", "The hull is built from a list of measured and predicted phases of these elements, in the same method. Most of those were relaxed by a learned potential and then loosely by DFT, which in a few left the potential's cell as it was.", "The formation energy is relative to tetragonal In, α-Ga and F₂ molecules.", "Our list of phases has no other structure of this formula, so none was compared.", "The gap of a halide in r²SCAN is typically 25 to 35% too narrow, by our tests."], "values": {"formation_energy_eV_per_atom": -2.86, "energy_above_hull_meV_per_atom": 0, "cohesive_energy_eV_per_atom": 4.17, "band_gap_eV": 5.53, "gap_is_direct": false, "least_direct_gap_eV": 5.6, "density_g_per_cm3": 4.78, "volume_Å3_per_atom": 12.97, "magnetic_order": "none", "dimensions_of_bonding": 3, "is_polar": false, "nearest_neighbours_Å": {"Ga–F": 1.89, "In–F": 2.08}, "neighbours": {"In": "6 F at 2.08 Å [InF₆ octahedron]", "Ga": "6 F at 1.89 Å [GaF₆ octahedron]", "F": "1 Ga at 1.89 Å and 1 In at 2.08 Å (Ga–F–In 141°)"}, "shortest_distances_of_other_pairs_Å": {"In–Ga": 3.74}, "lowest_mixture_of_other_formulas": [{"formula": "GaF3", "space_group": "R-3c", "share_of_atoms": 0.5, "formation_energy_eV_per_atom": -2.903, "structure_is_from": "the Materials Project"}, {"formula": "InF3", "space_group": "R-3c", "share_of_atoms": 0.5, "formation_energy_eV_per_atom": -2.804, "structure_is_from": "the Materials Project"}], "energy_above_that_mixture_meV_per_atom": -6}, "structure": {"cell": {"a": 5.102, "c": 13.812}, "sites": [["In", "3a", 0, 0, 0], ["Ga", "3b", 0, 0, 0.5], ["F", "18f", 0.0191, 0.3793, 0.246]], "relaxed_in": "r²SCAN", "before_relaxation": {"source": "a calculated one from the Alexandria database", "space_group": "R-3", "cell": {"a": 5.25, "c": 13.984}, "sites": [["In", "3a", 0, 0, 0], ["Ga", "3b", 0, 0, 0.5], ["F", "18f", 0.0183, 0.3892, 0.2461]]}}, "notes_on_the_results": {"notes": ["Through its 6 F, In shares corners with 6 Ga. Through its 6 F, Ga shares corners with 6 In.", "The relaxed crystal is itself among the listed phases, one from Alexandria.", "No moments survive from a start with parallel spins.", "The band gap is indirect, from the zone-boundary point k = (0, 0.5, 1) to Γ. The least direct gap lies at Γ. Here k is in the reciprocal axes of the conventional cell."]}, "run_times": {"relaxation_and_ground_state": ["The learned potential PET-MAD, first guess at the structure, which DFT may not use (8 atoms): 10 s on 4 vCPUs (Intel Xeon).", "r²SCAN single point, 2 runs (8 atoms): 6 s (98 k-points, spin-polarised) and 11 s (432 k-points) on 4 vCPUs (AMD EPYC).", "r²SCAN relaxation (8 atoms, 98 k-points, 6 steps): 9 s on 4 vCPUs (AMD EPYC).", "r²SCAN single point with band energies, 2 runs (8 atoms, 98 k-points): 6 s (bands at 10 k-points) and 9 s (bands at 90 k-points) on 4 vCPUs (AMD EPYC).", "Together these used 3.4 vCPU-minutes."]}}